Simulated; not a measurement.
{"material": "amorphous B₀.₇Ba₀.₃O₁.₃₅ on GaN", "family": "amorphous insulators on GaN and silicon carbide", "design": {"channel": "GaN", "host": "B", "guest": "Ba", "share": 0.3, "nitrogen": 0}, "what": "one cell of amorphous B₀.₇Ba₀.₃O₁.₃₅", "formula": "Ba15B34O66", "method": "Quenched from the melt with the learned potential PET-MAD, which also gave the vibrations, and relaxed with its cell in r²SCAN (our DFT code). The gap with vibrations is from one snapshot, so its difference from the gap at rest is noisy. A gap is at Γ. It passes over one filled level for every 20 anions, and up to as many empty ones that are spread over fewer than ten atoms. The optical permittivity is from r²SCAN in VASP.", "check_against_measurements": {"summary": "Barriers for holes were compared with 18 photoemission values from three groups, mostly of simple oxides on GaN. A change of insulator within one group's values was 0.63 eV off, against 1.03 eV for predicting no change, but among the metal oxides alone it was hardly better than predicting no change. Barriers for electrons failed the same check (1.6 eV off, no better than no change), and oxynitrides, the interface's own dipole and the other properties are unchecked.", "properties": {"barrier for holes": {"bar": "missed, with an error in a change of 0.63 eV, where 0.5 was allowed and predicting no change gives 1.03", "least_change_taken_as_resolved": "0.65 eV"}}, "failed": {"barrier for electrons": "an error in a change of 1.63 eV, against a bar of 0.50 and 1.60 for predicting no change"}}, "known_limit": "Against 12 measured cases on GaN and SiC, ten of this method's conduction edges were within about 0.8 eV, as often high as low. MgO's was about 3 eV too low, and that of an oxide of Al and Ti 1.5 eV too high. So a change in the barrier for electrons between insulators was no better than predicting none.", "caveats": ["By our own rule, a cell is partly crystallised if its cations' strongest Bragg peak is over half a perfect crystal's. Glassy ones have 0.15 to 0.4 of it, and some lie between.", "The hybrid's gaps of these glasses can miss those of real films by about 2 eV either way. Silica's is 9.9 eV against a measured 8.9 (Afanas'ev and Stesmans, 2000), and MgO's barriers on GaN are 2.3 eV for holes and 0.1 for electrons, against a measured 1.2 and 2.8 (Supardan and colleagues, 2019)."], "quench_ps": 14.1, "partly_crystallised": false, "density_g_cm3": 3.15, "optical_permittivity_zz": 2.381, "gap_ev": {"r2scan": 4.644, "hse06": 5.748, "dielectric_dependent_pbe0": 8.144, "dielectric_dependent_pbe0_with_vibrations": 7.874}, "cations": {"B": {"anions_around": 2.618, "median_bond_angstrom": 1.355}, "Ba": {"anions_around": 7.333, "median_bond_angstrom": 2.781}}, "largest_force_left_ev_angstrom": 0.111, "structure_from_learned_potential": {"lattice_angstrom": [[12.879, 0.0, 0.0], [0.0, 12.879, 0.0], [0.0, 0.0, 12.879]], "sites_fractional": [["O", 0.2565, 0.7886, 0.0689], ["O", 0.7295, 0.8286, 0.62], ["O", 0.5532, 0.0253, 0.9726], ["O", 0.5871, 0.668, 0.2486], ["B", 0.45, 0.0227, 0.23], ["O", 0.3616, 0.0581, 0.2776], ["O", 0.3141, 0.7901, 0.4987], ["B", 0.9564, 0.7992, 0.9393], ["B", 0.5671, 0.3339, 0.7805], ["B", 0.3845, 0.5461, 0.243], ["O", 0.0201, 0.1265, 0.5492], ["B", 0.1956, 0.5036, 0.9258], ["B", 0.6554, 0.7154, 0.1974], ["Ba", 0.1056, 0.8859, 0.5042], ["B", 0.0079, 0.0855, 0.6492], ["O", 0.0661, 0.9507, 0.1465], ["B", 0.675, 0.7209, 0.8491], ["Ba", 0.6035, 0.2206, 0.984], ["B", 0.1007, 0.6208, 0.4644], ["B", 0.1163, 0.9488, 0.2305], ["O", 0.9482, 0.7298, 0.2624], ["O", 0.0268, 0.6785, 0.5187], ["O", 0.8066, 0.0378, 0.5433], ["O", 0.0778, 0.3193, 0.0996], ["B", 0.6367, 0.0006, 0.2416], ["B", 0.5484, 0.0045, 0.0726], ["O", 0.5437, 0.258, 0.5048], ["O", 0.6735, 0.3369, 0.806], ["O", 0.6367, 0.9907, 0.1339], ["O", 0.4529, 0.0139, 0.1256], ["O", 0.7211, 0.1574, 0.8107], ["B", 0.8587, 0.9772, 0.4854], ["O", 0.2675, 0.4595, 0.8749], ["Ba", 0.433, 0.9394, 0.4823], ["Ba", 0.2668, 0.4261, 0.4142], ["O", 0.3608, 0.2909, 0.5318], ["Ba", 0.4859, 0.9083, 0.8256], ["B", 0.2502, 0.0771, 0.6533], ["O", 0.4238, 0.7656, 0.9698], ["O", 0.9263, 0.2255, 0.4186], ["O", 0.1493, 0.3278, 0.2698], ["O", 0.7216, 0.016, 0.2955], ["O", 0.3023, 0.6029, 0.5293], ["O", 0.8846, 0.0329, 0.9721], ["B", 0.6268, 0.8614, 0.6102], ["Ba", 0.7702, 0.4987, 0.6966], ["O", 0.2623, 0.8925, 0.8193], ["O", 0.5609, 0.7949, 0.5518], ["O", 0.951, 0.8451, 0.853], ["O", 0.2366, 0.1383, 0.728], ["Ba", 0.0964, 0.014, 0.8948], ["Ba", 0.7282, 0.179, 0.4124], ["B", 0.7451, 0.2539, 0.7904], ["Ba", 0.6229, 0.5607, 0.4166], ["O", 0.4244, 0.1567, 0.417], ["Ba", 0.8043, 0.9694, 0.763], ["O", 0.3213, 0.5761, 0.1758], ["O", 0.6621, 0.3883, 0.5609], ["O", 0.9644, 0.7635, 0.0298], ["O", 0.4932, 0.7348, 0.7149], ["B", 0.2718, 0.698, 0.4848], ["B", 0.2035, 0.2383, 0.2479], ["O", 0.3869, 0.5074, 0.6627], ["B", 0.9571, 0.2074, 0.5144], ["O", 0.8745, 0.7227, 0.6024], ["O", 0.818, 0.6063, 0.3397], ["O", 0.7898, 0.185, 0.0502], ["O", 0.7254, 0.7643, 0.1502], ["O", 0.908, 0.5414, 0.5639], ["O", 0.0987, 0.5202, 0.4461], ["O", 0.2635, 0.6974, 0.8046], ["Ba", 0.1134, 0.6541, 0.1436], ["O", 0.4794, 0.6326, 0.5591], ["B", 0.5852, 0.3246, 0.5823], ["B", 0.906, 0.2382, 0.6922], ["B", 0.0845, 0.3757, 0.1901], ["B", 0.3404, 0.7767, 0.0218], ["O", 0.1922, 0.1849, 0.1599], ["O", 0.1279, 0.5489, 0.9777], ["B", 0.3523, 0.1442, 0.3396], ["B", 0.8393, 0.1121, 0.0088], ["O", 0.4953, 0.3492, 0.8523], ["B", 0.2596, 0.7941, 0.8119], ["O", 0.5907, 0.9495, 0.6491], ["B", 0.7668, 0.7276, 0.5977], ["O", 0.1586, 0.9424, 0.3183], ["O", 0.5385, 0.3099, 0.6792], ["O", 0.9129, 0.921, 0.4275], ["B", 0.8806, 0.6701, 0.2998], ["Ba", 0.4346, 0.5895, 0.8461], ["O", 0.8407, 0.2935, 0.7558], ["B", 0.9338, 0.6407, 0.5618], ["O", 0.7062, 0.6465, 0.5807], ["O", 0.5364, 0.0016, 0.29], ["Ba", 0.8665, 0.9028, 0.1712], ["O", 0.9511, 0.1472, 0.7226], ["O", 0.2761, 0.2158, 0.3256], ["Ba", 0.3272, 0.3277, 0.7356], ["O", 0.434, 0.5066, 0.319], ["B", 0.5118, 0.7195, 0.6147], ["O", 0.594, 0.3133, 0.1641], ["O", 0.039, 0.4639, 0.2144], ["O", 0.1201, 0.1758, 0.989], ["B", 0.653, 0.3467, 0.2337], ["B", 0.3892, 0.5796, 0.5905], ["B", 0.1276, 0.2251, 0.077], ["O", 0.9176, 0.2746, 0.5933], ["O", 0.6784, 0.8186, 0.8546], ["O", 0.0393, 0.9931, 0.6779], ["Ba", 0.9305, 0.4323, 0.3879], ["O", 0.6693, 0.6234, 0.8425], ["O", 0.2709, 0.0175, 0.5782], ["O", 0.71, 0.3724, 0.3096], ["O", 0.1799, 0.6874, 0.427], ["B", 0.4376, 0.2394, 0.4891]]}, "structure_after_r2scan": {"lattice_angstrom": [[12.076, -0.283, -0.639], [-0.283, 13.089, -0.447], [-0.639, -0.447, 11.675]], "sites_fractional": [["O", 0.2597, 0.7775, 0.1202], ["O", 0.745, 0.8224, 0.6263], ["O", 0.6319, 0.0181, 0.9391], ["O", 0.522, 0.7636, 0.3045], ["B", 0.4775, 0.039, 0.1853], ["O", 0.3732, 0.068, 0.2043], ["O", 0.3145, 0.7772, 0.5186], ["B", 0.9528, 0.8078, 0.9332], ["B", 0.5502, 0.3662, 0.803], ["B", 0.3693, 0.5019, 0.2387], ["O", 0.078, 0.1894, 0.6141], ["B", 0.1162, 0.4968, 0.8646], ["B", 0.6105, 0.7777, 0.2588], ["Ba", 0.1344, 0.8814, 0.563], ["B", 0.0438, 0.1242, 0.6959], ["O", 0.1023, 0.9645, 0.1718], ["B", 0.6685, 0.7071, 0.8749], ["Ba", 0.5547, 0.213, 0.9712], ["B", 0.0867, 0.6296, 0.4081], ["B", 0.1664, 0.9556, 0.2627], ["O", 0.9192, 0.7044, 0.2461], ["O", 0.0373, 0.6661, 0.5033], ["O", 0.8443, 0.0363, 0.5687], ["O", 0.091, 0.3225, 0.9994], ["B", 0.6717, 0.0219, 0.2535], ["B", 0.6125, 0.0083, 0.0462], ["O", 0.5269, 0.2669, 0.5115], ["O", 0.6616, 0.3431, 0.8359], ["O", 0.6913, 0.0002, 0.1383], ["O", 0.5007, 0.0236, 0.0727], ["O", 0.6901, 0.1813, 0.73], ["B", 0.8905, 0.9845, 0.4938], ["O", 0.2115, 0.4624, 0.8586], ["Ba", 0.4375, 0.9083, 0.4407], ["Ba", 0.2133, 0.3956, 0.4155], ["O", 0.3284, 0.2607, 0.5224], ["Ba", 0.47, 0.8918, 0.8283], ["B", 0.3706, 0.0699, 0.6982], ["O", 0.4226, 0.7682, 0.0028], ["O", 0.0266, 0.3102, 0.4742], ["O", 0.1242, 0.3042, 0.2017], ["O", 0.7533, 0.0427, 0.3349], ["O", 0.2825, 0.5941, 0.4845], ["O", 0.9054, 0.0713, 0.0131], ["B", 0.631, 0.8362, 0.6172], ["Ba", 0.8149, 0.5057, 0.7608], ["O", 0.2295, 0.8669, 0.8163], ["O", 0.5604, 0.7541, 0.5667], ["O", 0.9571, 0.8699, 0.856], ["O", 0.4058, 0.1324, 0.7824], ["Ba", 0.1197, 0.0154, 0.9336], ["Ba", 0.7245, 0.1868, 0.4991], ["B", 0.7273, 0.2686, 0.7864], ["Ba", 0.6376, 0.5481, 0.4477], ["O", 0.4161, 0.1456, 0.3938], ["Ba", 0.7842, 0.9914, 0.7837], ["O", 0.2975, 0.528, 0.162], ["O", 0.6717, 0.3875, 0.5879], ["O", 0.9528, 0.7544, 0.018], ["O", 0.4657, 0.717, 0.7334], ["B", 0.263, 0.6952, 0.4613], ["B", 0.1981, 0.2303, 0.1806], ["O", 0.3203, 0.4879, 0.6362], ["B", 0.0127, 0.2657, 0.569], ["O", 0.8955, 0.7203, 0.6007], ["O", 0.7621, 0.5785, 0.2707], ["O", 0.7733, 0.2093, 0.0571], ["O", 0.7013, 0.795, 0.219], ["O", 0.8766, 0.5475, 0.5068], ["O", 0.0682, 0.5407, 0.347], ["O", 0.2128, 0.6808, 0.8558], ["Ba", 0.097, 0.623, 0.1326], ["O", 0.4667, 0.5955, 0.574], ["B", 0.573, 0.3428, 0.5967], ["B", 0.9117, 0.2506, 0.738], ["B", 0.0671, 0.3565, 0.1086], ["B", 0.3425, 0.7725, 0.0647], ["O", 0.2101, 0.194, 0.0715], ["O", 0.0213, 0.5298, 0.8749], ["B", 0.3505, 0.1379, 0.292], ["B", 0.8402, 0.1413, 0.0365], ["O", 0.4796, 0.3812, 0.8815], ["B", 0.219, 0.7729, 0.8362], ["O", 0.5914, 0.9266, 0.6467], ["B", 0.7867, 0.7236, 0.6278], ["O", 0.2244, 0.9502, 0.3578], ["O", 0.5112, 0.3619, 0.6882], ["O", 0.9489, 0.9337, 0.4294], ["B", 0.8349, 0.6471, 0.2566], ["Ba", 0.4078, 0.5782, 0.8689], ["O", 0.8407, 0.2986, 0.8059], ["B", 0.9324, 0.6365, 0.5355], ["O", 0.7256, 0.6427, 0.6499], ["O", 0.5574, 0.0239, 0.2737], ["Ba", 0.8853, 0.9001, 0.1977], ["O", 0.9603, 0.1625, 0.764], ["O", 0.2626, 0.2009, 0.2753], ["Ba", 0.2867, 0.3099, 0.7315], ["O", 0.4336, 0.4697, 0.3192], ["B", 0.4959, 0.6925, 0.6296], ["O", 0.5331, 0.2492, 0.1893], ["O", 0.002, 0.43, 0.1328], ["O", 0.1791, 0.2065, 0.8729], ["B", 0.6071, 0.2951, 0.26], ["B", 0.3561, 0.5582, 0.5726], ["B", 0.1602, 0.2451, 0.9749], ["O", 0.9252, 0.2945, 0.6362], ["O", 0.6809, 0.8031, 0.8709], ["O", 0.0809, 0.0327, 0.7097], ["Ba", 0.8994, 0.4159, 0.321], ["O", 0.6559, 0.6117, 0.8836], ["O", 0.3395, 0.9994, 0.6219], ["O", 0.6852, 0.3358, 0.331], ["O", 0.169, 0.7024, 0.3809], ["B", 0.4172, 0.2275, 0.4812]]}, "run_times": ["r²SCAN and HSE06 on the channel's crystal in our DFT code (4 atoms): 11 s on 16 vCPUs (Intel Xeon).", "melt, quench and vibrations of the glass with PET-MAD, 6 runs (115 atoms): 1,109 to 2,921 s each on 4 vCPUs (AMD EPYC, Intel Xeon).", "r²SCAN relaxation of the glass in our DFT code, 6 runs (115 atoms): 642 to 1,102 s each on 16 vCPUs (AMD EPYC, Intel Xeon).", "levels of the glass in our DFT code, once with HSE06 and twice with dielectric-dependent PBE0, 6 runs (115 atoms): 275 to 688 s each on 16 vCPUs (AMD EPYC, Intel Xeon).", "melt and quench of the insulator on the channel with PET-MAD, 10 runs (299 atoms): 815 to 1,498 s each on 16 vCPUs (AMD EPYC, Intel Xeon).", "r²SCAN relaxation of the stack in our DFT code, 10 runs (389 atoms): 506 to 1,029 s each on 16 vCPUs (AMD EPYC, Intel Xeon)."]}